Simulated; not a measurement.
{"formula": "FeCo3Ge", "space_group": "Cmcm", "property": "orbital make-up of the electronic states", "method": {"name": "r²SCAN, with Löwdin's projections of the states", "program": "our DFT code", "known_error": "In our tests on 61 crystals, our DFT code and VASP agreed within 0.05 eV on a centre and 1 point on a share nine times in ten, but another choice of orbitals often changes a share by 10 to 60% of itself, and typically moves a centre by 0.1 eV, or by 0.3 for an early metal's d and 0.7 for a metal's p."}, "notes": ["Our DFT code projects the states on free atoms' orbitals, made orthogonal by Löwdin's method, and our own script averages over energy, so counts and shares are approximate.", "A shell's centre is the mean energy of the middle 80% of its filled states, over all its element's atoms, and its marks are the means around their 10% and 90% points. Its count includes its share of the bonds, so a formally empty shell has one too.", "Energies are from the Fermi level, and states are counted down to −12 eV, or −17 for Ge 4s and Ge 4p. A shell may have gaps between its marks, so its centre is a mean and needn't be a level. Weight in a distant band can pull a mark far out, and the centre too.", "Densities of states are of both spins, and are converged to about 5%, except beside narrow peaks and in dips. Those at the Fermi level are averaged over about 0.1 eV, so beside a steep edge they take in its tail.", "The rest of the states lies in shells that aren't named, such as most elements' outer s, or in no orbital, as between the atoms. Most metals' empty p shells aren't projected on, so their neighbours' counts and shares take in part of that weight.", "The remaining notes are on the crystal's structure and ground state.", "r²SCAN puts the magnetic metals Cr, Fe and Co too low in energy beside many of their compounds, so one that has been made can seem unstable, most of all where that element is among its competing phases.", "r²SCAN can give a metal moments that are too large, or that the real one lacks, and can choose the wrong order."], "values": {"filled_shells": {"Fe 3d": {"electrons_per_atom": 6.6, "centre_eV": -3.5, "lower_mark_eV": -5.5, "upper_mark_eV": -1.7}, "Co 3d": {"electrons_per_atom": 7.9, "centre_eV": -2.69, "lower_mark_eV": -4.8, "upper_mark_eV": -1.0}, "Ge 4s": {"electrons_per_atom": 1.4, "centre_eV": -10.32, "lower_mark_eV": -11.8, "upper_mark_eV": -4.8}, "Ge 4p": {"electrons_per_atom": 3.4, "centre_eV": -4.97, "lower_mark_eV": -7.3, "upper_mark_eV": -1.7}}, "states_at_the_fermi_level_per_eV_per_atom": 0.52, "mean_states_per_eV_per_atom_in_ranges_from_the_fermi_level": {"−1.5 to 0 eV": 0.69, "−0.3 to 0 eV": 0.64, "0 to 0.3 eV": 0.45, "0 to 1.5 eV": 0.91}, "shares_at_the_fermi_level_percent": {"Co 3d": 73, "Fe 3d": 9, "Ge 4p": 8, "Ge 4s": 2, "the rest": 9}, "states_at_the_fermi_level_per_eV_per_atom_of_its_element": {"Fe 3d": 0.22, "Co 3d": 0.63, "Ge 4s": 0.04, "Ge 4p": 0.21}}, "structure": {"cell": {"a": 4.002, "b": 14.262, "c": 4.012}, "sites": [["Fe", "4c", 0, 0.1481, 0.25], ["Co", "4c", 0, 0.55, 0.25], ["Co", "4c", 0, 0.7499, 0.25], ["Co", "4c", 0, 0.9496, 0.25], ["Ge", "4c", 0, 0.3491, 0.25]], "relaxed_in": "r²SCAN", "starting_structure": "a calculated one from the Alexandria database"}, "ground_state": {"method": "r²SCAN", "program": "our DFT code", "energy_above_hull_meV_per_atom": 37, "magnetic_order": "ferromagnetic"}, "notes_on_the_results": {"notes": ["Within 1.5 eV of the Fermi level the density of states, per eV and atom and averaged over about 0.1 eV, is highest (1.83) at +1.10 eV. Within 1.5 eV of the Fermi level it is lowest (0.38) at +0.35 eV."]}, "run_times": {"this_property": ["Our DFT code, r²SCAN single point with density of states (10 atoms, 9×9×9 k-mesh, 4,624-point k-mesh for the density of states, spin-polarised): 1.7 min on 16 vCPUs (AMD EPYC)."]}}